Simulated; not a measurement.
{"formula": "SbSiSe3", "space_group": "R-3", "property": "lattice thermal conductivity", "of": {"temperature_K": 300}, "method": {"name": "the phonons' Boltzmann equation with three-phonon, four-phonon and isotope scattering, and wave-like tunnelling between branches, on forces from r²SCAN+rVV10", "program": "The DFT code, phono3py 4.13 and FourPhonon 1.3, with our own scripts for the force constants", "known_error": "In our test of r²SCAN+rVV10 near 300 K on 14 crystals of layers or chains, and none of molecules, it was typically a factor of 1.4 from the measured value, and mostly too high."}, "notes": ["The crystal is taken as perfectly ordered, and any mixing of its elements on one kind of site, as in a solid solution, would usually lower the conductivity, and greatly if their masses differ widely.", "The conductivity is a mean over directions, for the perfect lattice as it is at 0 K, whether or not that survives to this temperature.", "The force constants were fitted to the forces in 142 randomly displaced supercells, with Born charges found by perturbation theory with r²SCAN.", "Across weak bonds the value is the least sure: in three layered crystals, other random supercells moved it by 11 to 24%, and the ratio of the best direction to the worst by up to 37%.", "The strongest bonds set the cubic forces' share, which says little of a loosely held atom.", "The carriers' medians are weighted by the heat that each mode carries, and that of the free path needn't be the product of the other two. These medians follow whichever modes still carry the heat, so more scattering can raise them.", "The carriers' speed along a direction is only its part that way, and the figures that name no direction are of the mean.", "Branches are counted from the lowest at each wavevector.", "The phonons' mesh has 1,089 wavevectors, and a listed mode's share of the heat is that of all its equivalent wavevectors together. The modes nearest Γ also stand for the longer waves that the mesh misses, so their shares, and those of the lowest frequencies, depend on the mesh.", "Tunnelling between branches is in the conductivity, and is left out of the shares of the heat and of the medians.", "The grains' walls are taken to scatter every phonon. The values by axis within one grain have the bulk crystal's tunnelling.", "Wavevectors q are in the reciprocal axes of the conventional cell.", "The values leave out spin–orbit coupling.", "The remaining notes are on the crystal's structure and ground state.", "Without spin–orbit coupling, a narrow gap in r²SCAN+rVV10 of a compound of Sb, Te, Hg or Tl can be too wide as well as too narrow."], "caution": "Some of these results are doubtful; see the notes after them.", "structure": {"cell": {"a": 6.701, "c": 20.375}, "sites": [["Sb", "6c", 0, 0, 0.1663], ["Si", "6c", 0, 0, 0.4439], ["Se", "18f", 0.0004, 0.3259, 0.5902]], "relaxed_in": "r²SCAN+rVV10", "starting_structure": "a guess, made by putting other elements into a known structure and scaling its cell"}, "values": {"conductivity_W_per_m_K": 1.7, "conductivity_by_axis_W_per_m_K": {"a": 2.3, "b": 2.3, "c": 0.71}, "isotopically_pure_conductivity_W_per_m_K": 1.8, "conductivity_in_100_nm_grains_W_per_m_K": 1.3, "conductivity_by_axis_within_one_100_nm_grain_W_per_m_K": {"a": 1.7, "b": 1.7, "c": 0.46}, "frequency_below_which_heat_is_carried_in_100_nm_grains_cm-1": {"50%": 35, "90%": 91}, "percent_of_heat_by_the_lowest_three_branches_in_100_nm_grains": 64, "lattice_thermal_diffusivity_mm2_per_s": 1.2, "isochoric_heat_capacity_MJ_per_m3_K": 1.45, "heat_carriers": {"median_free_path_nm": 27, "median_speed_km_per_s": 1.9, "median_lifetime_ps": 15, "percent_of_heat_capacity_that_carries_half_the_heat": 1.1}, "heat_carriers_along_the_best_direction": {"median_speed_km_per_s": 1.6, "median_lifetime_ps": 12, "percent_of_heat_capacity_that_carries_half_the_heat": 0.8}, "heat_carriers_along_the_worst_direction": {"median_speed_km_per_s": 1.2, "median_lifetime_ps": 34, "percent_of_heat_capacity_that_carries_half_the_heat": 0.13}, "frequency_below_which_heat_is_carried_cm-1": {"50%": 28, "90%": 79}, "percent_of_heat_by_frequency_cm-1": {"0 to 20": 24, "20 to 40": 45, "40 to 60": 15, "60 to 80": 8, "80 to 100": 4, "100 to 120": 2, "over 120": 4}, "percent_of_heat_by_branch": {"1": 30, "2": 25, "3": 17, "4": 11, "5": 5, "6": 2, "7 to 30": 10}, "modes_that_carry_the_most_heat": [{"branch": 3, "at": "q = (1/11, 0, 0)", "equivalent_wavevectors": 6, "frequency_cm-1": 21, "speed_km_per_s": 3.9, "lifetime_ps": 27, "percent_of_heat": 4.0}, {"branch": 3, "at": "q = (0, 1/11, 1/3)", "equivalent_wavevectors": 6, "frequency_cm-1": 23, "speed_km_per_s": 3.6, "lifetime_ps": 24, "percent_of_heat": 2.8}, {"branch": 1, "at": "q = (0, 1/11, 1/3)", "equivalent_wavevectors": 6, "frequency_cm-1": 13, "speed_km_per_s": 2.5, "lifetime_ps": 50, "percent_of_heat": 2.8}, {"branch": 2, "at": "q = (1/11, 0, 0)", "equivalent_wavevectors": 6, "frequency_cm-1": 12, "speed_km_per_s": 2.3, "lifetime_ps": 52, "percent_of_heat": 2.7}, {"branch": 3, "at": "q = (1/11, 0, 1/3)", "equivalent_wavevectors": 6, "frequency_cm-1": 23, "speed_km_per_s": 3.6, "lifetime_ps": 23, "percent_of_heat": 2.6}, {"branch": 2, "at": "q = (0, 1/11, 1/3)", "equivalent_wavevectors": 6, "frequency_cm-1": 14, "speed_km_per_s": 1.9, "lifetime_ps": 65, "percent_of_heat": 2.2}, {"branch": 1, "at": "q = (1/11, 0, 1/3)", "equivalent_wavevectors": 6, "frequency_cm-1": 12, "speed_km_per_s": 2.2, "lifetime_ps": 46, "percent_of_heat": 2.0}, {"branch": 1, "at": "q = (1/11, 0, 0)", "equivalent_wavevectors": 6, "frequency_cm-1": 7, "speed_km_per_s": 1.4, "lifetime_ps": 100, "percent_of_heat": 1.8}], "heat_capacity_weighted_anharmonic_linewidth_percent_of_frequency": 4.0, "cubic_forces_at_classical_thermal_displacements_percent_of_harmonic": 17, "four_phonon_percent_of_heat_carrying_phonons_scattering": 11, "tunnelling_percent_of_conductivity": 12}, "ground_state": {"method": "r²SCAN+rVV10", "program": "dft", "energy_above_hull_meV_per_atom": 24, "magnetic_order": "none"}, "notes_on_the_results": {"notes": ["The conductivity would be 12% higher without four-phonon scattering, and unchanged in the relaxation-time approximation.", "Our own correction for the longest sound waves, which phono3py's mesh samples poorly, gives 9% of the conductivity.", "Tunnelling isn't calculated again for the mean values without four-phonon scattering, with one isotope of each element and in grains, but is held at 0.21 W/(m K).", "By the fitted force constants, the lowest optical mode at Γ is 39 cm⁻¹, moving the atoms mostly along c, with 96% of its kinetic energy on Sb; and the lowest mode of the waves that double the cell, at q = (0, 0, 3/2), is 19 cm⁻¹, moving the atoms mostly perpendicular to c, with 55% of its kinetic energy on Se and 38% on Sb. Under 40 cm⁻¹ the fit can be off by tens of cm⁻¹, and can hide a weak instability.", "At 300 K its phonons are strongly damped. Heat then also shifts their frequencies, which is left out, and can change the value by a third or more.", "A separate calculation of its harmonic spectrum, by frozen waves, found no imaginary mode at its own wavevectors."]}, "run_times": {"this_property": ["Drawing of randomly displaced supercells: 1 s on 4 vCPUs (AMD EPYC).", "r²SCAN+rVV10 single point, 146 runs: from 6 s (30 atoms, 9 k-points) to 37 s (30 atoms, 24 k-points) on 16 vCPUs, summing to 39 min.", "r²SCAN DFPT permittivity and Born charges with their ground state (10 atoms, 196 k-points, 8×8×8 k-mesh for the density and further k-points of its own for the field's response): 3.0 min on 16 vCPUs (AMD EPYC).", "phono3py and FourPhonon, phonon Boltzmann transport with three-phonon scattering and randomly sampled four-phonon processes, after a fit of force constants to given forces (10 atoms, 1,089 three-phonon q-points): 3.1 min on 16 vCPUs (Intel Xeon).", "Together these used 12 vCPU-hours."]}}